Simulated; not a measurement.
{"formula": "BaSrOSe", "space_group": "Pca2_1", "property": "relaxed structure and formation energy", "method": {"name": "r²SCAN+rVV10", "program": "dft"}, "notes": ["A learned potential took the relaxation's first steps, and DFT finished it. No distortion of lower symmetry was looked for, except any that an order of spins or orbitals brings, so the crystal may be unstable against one.", "The hull is built from a list of measured and predicted phases of these elements, in the same method. Most of those were relaxed by a learned potential and then loosely by DFT, which in a few left the potential's cell as it was.", "Our list of phases has no other structure of this formula, so none was compared.", "The gap in r²SCAN+rVV10 is typically 20 to 30% too narrow, by our tests."], "values": {"formation_energy_eV_per_atom": -2.567, "energy_above_hull_meV_per_atom": 152, "cohesive_energy_eV_per_atom": 5.0, "band_gap_eV": 2.59, "gap_is_direct": true, "least_direct_gap_eV": 2.59, "density_g_per_cm3": 4.46, "volume_Å3_per_atom": 29.79, "magnetic_order": "none", "dimensions_of_bonding": 3, "is_polar": true, "nearest_neighbours_Å": {"Sr–O": 2.37, "Ba–O": 2.6, "Sr–Se": 3.0}, "neighbours": {"Ba": "1 O at 2.60 Å and 5 Se at 3.29 to 3.54 Å [BaOSe₅ octahedron, angles 79 to 104°]", "Sr": "3 O (1 at 2.37, 1 at 2.38 and 1 at 2.40 Å) and 1 Se at 3.00 Å [SrO₃Se, with angles of 94 to 118°]", "O": "3 Sr (1 at 2.37, 1 at 2.38 and 1 at 2.40 Å) and 1 Ba at 2.60 Å", "Se": "1 Sr at 3.00 Å and 5 Ba at 3.29 to 3.54 Å"}, "shortest_distances_of_other_pairs_Å": {"Sr–Sr": 3.77, "Ba–Sr": 3.9}, "lowest_mixture_of_other_formulas": [{"formula": "BaSe", "space_group": "Fm-3m", "share_of_atoms": 0.5, "formation_energy_eV_per_atom": -2.395, "structure_is_from": "the Materials Project"}, {"formula": "SrO", "space_group": "Fm-3m", "share_of_atoms": 0.5, "formation_energy_eV_per_atom": -3.043, "structure_is_from": "the Materials Project"}], "energy_above_that_mixture_meV_per_atom": 152}, "structure": {"cell": {"a": 6.875, "b": 10.425, "c": 6.65}, "sites": [["Ba", "4a", 0.004, 0.1636, 0], ["Sr", "4a", 0.1058, 0.5745, 0.0966], ["O", "4a", 0.0786, 0.5949, 0.4551], ["Se", "4a", 0.011, 0.156, 0.4944]], "relaxed_in": "r²SCAN+rVV10", "before_relaxation": {"source": "a calculated one from the Open Quantum Materials Database", "space_group": "Pca2_1", "cell": {"a": 7.121, "b": 10.191, "c": 6.689}, "sites": [["Ba", "4a", 0.0081, 0.163, 0], ["Sr", "4a", 0.1104, 0.5704, 0.0933], ["O", "4a", 0.0844, 0.5933, 0.4502], ["Se", "4a", 0.0239, 0.159, 0.4947]]}}, "notes_on_the_results": {"notes": ["Through its 1 O and 5 Se, Ba shares edges with 8 Ba and 2 Sr, and corners with 4 Ba (Ba–Se–Ba 177°) and 4 Sr. Through its 3 O and 1 Se, Sr shares edges with 2 Ba, and corners with 4 Ba and 6 Sr (Sr–O–Sr 105 to 112°).", "The formation energy is relative to bcc Ba, fcc Sr (ferromagnetic in r²SCAN+rVV10, unlike the real metal; the moments lower that metal by about 8 meV per Sr atom), O₂ molecules and trigonal Se.", "No moments survive from a start with parallel spins.", "The band gap is direct, at Γ."], "on_the_method": {"known_error": "On compounds with a large volume per atom in our tests, it missed measured formation enthalpies by 0.06 eV per atom and volumes by 1.7% on average. Its competing phases and elements may have used any of our builds. Put on one zero, their energies agreed within 0.13 meV per atom in nine of ten, but about one magnetic run in fifty ended in another state."}}, "run_times": {"relaxation_and_ground_state": ["The learned potential PET-MAD, first guess at the structure, which DFT may not use (16 atoms): 21 s on 4 vCPUs (AMD EPYC).", "r²SCAN+rVV10 single point (16 atoms, 24 k-points, spin-polarised): 38 s on 4 vCPUs (AMD EPYC).", "r²SCAN+rVV10 single point (16 atoms, 90 k-points): 13 s on 16 vCPUs (AMD EPYC).", "r²SCAN+rVV10 relaxation (16 atoms, 24 k-points, 6 steps): 14 s on 16 vCPUs (AMD EPYC).", "r²SCAN+rVV10 single point with band energies (16 atoms, 24 k-points, bands at 57 k-points): 20 s on 16 vCPUs (AMD EPYC).", "r²SCAN+rVV10 single point with band energies (16 atoms, 24 k-points, bands at 4 k-points): 21 s on 4 vCPUs (AMD EPYC).", "Together these used 18 vCPU-minutes."]}}